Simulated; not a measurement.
{"defect": "N in place of O", "place": "8.2 Å from the electrode's outer plane at interface 1, in the amorphous HfO₂", "stack": "amorphous HfO₂ between TaN(001) electrodes", "series": ["N in place of O, in a stack of amorphous HfO₂ between TaN(001) electrodes, by its depth", "Impurities in place of O in the middle of the oxide, in a stack of amorphous HfO₂ between TaN(001) electrodes, by the element", "N in place of O in the middle of the oxide, for amorphous HfO₂ between electrodes, by the electrode"], "model": "The clean cell has 301 atoms and an area of 126 Å², with sides of 11.2 and 11.2 Å. It repeats the electrode and the oxide with no vacuum, so it's a shorted capacitor with two interfaces, whose outer planes of metal are 18.6 Å apart. The electrode is 5 atomic planes of stoichiometric rock-salt TaN(001). It has r²SCAN's lattice. The oxide has its exact formula, with no further oxygen for the electrode. So thin a glass lies partly in layers along the electrodes. The learned potential PET-MAD melted the oxide and cooled it over 19 ps to its bulk's density, with springs that kept the electrode whole and the layers from mixing. r²SCAN took the lowest of 3 such stacks, moved oxygen between its faces and its middle to let out a frozen charge, tried 28 local disturbances on it (none of the last round lowered it by over 0.06 eV), and relaxed its atoms and period. It is one model, and a real interface has many structures. A barrier comes from a straight line through the oxide's inner potentials, extended towards the metal, though in a glass they can bend. ", "method": "Plane-wave PAW DFT, with waves that fade out about a cutoff of 510 eV and end at 561, a shifted 2×2×1 k-mesh and 0.2 eV of Gaussian smearing, extrapolated to none. The meta-GGA r²SCAN and the screened hybrid HSE06 each relaxed all the atoms, and the meta-GGA LAK is a single point on r²SCAN's structures. Each functional's last run had a search for lower electronic states, and a free spin unless a note says otherwise. A hybrid gives the oxide the widest gap of these, and is the least suited to the metal. The learned potential PET-MAD relaxed 13 starts at this site. r²SCAN relaxed 2 of the resulting forms, and then the lowest with its ions moved as for a higher and a lower charge. HSE06 began from r²SCAN's lowest, from any near rival of another charge, and with those moves if a level lay near the Fermi level. Before r²SCAN's lowest form was chosen, another learned potential relaxed 64 distortions of the best so far, which gave no new form to try. The lattice is the clean stack's. Every formation energy includes r²SCAN's step to a 4×4×1 mesh, which is −0.01 eV. The oxide's band edges are its bulk's in the same functional, lined up by the potential at its inner atoms. A glass's lie in the tails of its bands. The cell is neutral, so any charge on the defect comes from the electrodes, whose Fermi level sets it. Every value is for this cell's 8.0 × 10¹³ defects per cm², with no correction to a lone defect. Inside the oxide that density favours smaller charges, lowers a positive defect's levels and raises a negative one's. No value has vibrations or temperature.", "known_errors": "Against 10 measured barriers for electrons, in stacks with stoichiometric interfaces, HSE06 was 1.34 eV off on average (42% of their size), mostly too low. That failed our check, as it did no better between like cases than predicting no change. Against 8 measured barriers for electrons, in stacks with oxidised interfaces, HSE06 was 0.80 eV off on average (25% of their size), mostly too low. That failed our check, as it did no better between like cases than predicting no change. A defect's shift of the barrier had the measured sign in 9 of 9 cases in HSE06, as a median over sites, though 7 of those medians were under 0.1 eV. No formation energy or size of a shift was checked. Where this model's barriers differ from a real gate's, a defect inside the oxide can take another charge there, and its energy differs by about its charge times that. In r²SCAN, doubling the cell's area (at one k-point) lowered the formation energies of charged defects inside the oxide by 0.07 to 0.21 eV in HfO₂ (four cases, averaging 3.5% of their mean size) and by 0.4 to 0.5 eV in SiO₂ (three, 23%). It moved two in amorphous Al₂O₃ by −0.1 and +0.7 eV, the second of which had rebuilt the small cell's glass, and two at an interface by up to 0.06 eV. A harder search, from other random starts, agreed within 0.02 eV in 22 of 23 sampled cases, and lowered one O vacancy in a glass by 1.4 eV (23%). Both used only PET-MAD. Further starts from another learned potential lowered 5 of 50 cases by over 0.1 eV, by a median of 0.4 eV (19%) and up to 4.8, and the method says whether this case had those. No search annealed, so a lower form can still be missed, above all in a glass.", "notes": ["In HSE06 the spins of far atoms differ from the clean stack's, which adds noise to that energy."], "conventions": "A formation energy exchanges atoms with N₂ molecules and O₂ molecules. Edges and peaks count from the Fermi level, and the near atoms' places from the defect, with z rising through the oxide from interface 1 to 2. The barrier runs from the Fermi level to the oxide's conduction edge, and HSE06's is for its own relaxed stack. The bands' shift fades towards a far electrode because the two are shorted. A peak is one in the density of Kohn–Sham states on the oxide's atoms near the defect, between −5 and +2.8 eV, and isn't a charge transition level. An orbital of both spins that lay wholly on those atoms would count as two states. The defect's charge state counts from the clean site, and is inferred from the count of electrons, the spin and the electrode's gain of Bader electrons, where those agree. Other charge states are given if they were found within 0.7 eV in r²SCAN, or 0.35 in HSE06. The electrode's gain is a tenth to four fifths of the charge, since the oxide's polarisation offsets part of it, and its outer layer can take part.", "the_site_in_the_clean_stack_in_r²SCAN": [{"atom": "O146", "bonds_angstrom": ["Hf 1.99", "Hf 2.07", "Hf 2.14"], "bader_charge": -1.32}], "formation_energy_eV": {"HSE06": 3.08, "LAK": 3.09, "r²SCAN": 3.08}, "inferred_charge_state": {"HSE06": "not clear", "LAK": "not clear", "r²SCAN": "not clear"}, "agreement_of_the_functionals": {"formation_energy": "the same sign in all, with a spread of 0.01 eV, or 0% of its mean size"}, "relaxed_structure": {"HSE06": {"bonds_angstrom": {"N302": {"Hf154": 1.96, "Hf221": 1.99, "Hf222": 2.08}}, "largest_move_of_a_host_atom_angstrom": {"within 5 Å": 0.22, "beyond": 0.13}, "near_atoms_angstrom": {"N302": [0.0, 0.0, 0.0], "Hf154": [1.86, -0.13, -0.62], "Hf221": [-1.85, 0.56, -0.51], "Hf222": [0.08, -0.49, 2.02], "O172": [-1.92, -0.98, 1.48], "O197": [2.07, 0.21, 1.6], "O180": [-0.13, -2.72, 0.68], "O257": [1.22, -1.33, -2.16], "O267": [-1.15, 1.31, -2.28], "O294": [-1.92, 1.98, 0.87], "O277": [0.05, 1.51, 2.47], "O253": [2.5, 1.51, -1.42], "O191": [2.81, -1.8, 0.18], "Hf162": [0.69, -3.2, -1.38], "O131": [-3.3, -0.63, -1.46], "O188": [-1.35, -2.91, -1.84], "O288": [-0.52, 3.65, -0.5]}}, "r²SCAN": {"bonds_angstrom": {"N302": {"Hf154": 1.97, "Hf221": 2.0, "Hf222": 2.08}}, "largest_move_of_a_host_atom_angstrom": {"within 5 Å": 0.15, "beyond": 0.16}}}, "electrons": {"HSE06": {"oxide_edges_nearest_the_defect_in_the_clean_stack_eV": {"valence": -4.34}, "those_edges_as_the_layer_of_defects_shifts_them_eV": {"valence": -4.27, "conduction": 1.29}, "peaks_that_it_adds_in_that_gap": [{"eV": -4.02, "state": "filled", "states_on_the_near_atoms": 1.9, "mostly_on": ["N302", "O267"]}, {"eV": -3.43, "state": "filled", "states_on_the_near_atoms": 1.9, "mostly_on": ["N302"]}], "bader_electrons_gained_by_the_electrode": -0.03, "bader_charges": {"N302": -1.69, "Hf154": 2.62, "Hf221": 2.65, "Hf222": 2.67}, "their_changes_from_the_clean_stack": {"Hf154": -0.09, "Hf221": -0.08, "Hf222": -0.06}, "spin_on_the_near_atoms_muB": 0.01, "shift_of_the_oxide's_bands_eV_by_distance_from_that_interface": {"4 Å": -0.01, "7 Å": 0.04, "10 Å": 0.08, "12 Å": 0.08, "15 Å": 0.05}}, "LAK": {"oxide_edges_nearest_the_defect_in_the_clean_stack_eV": {"valence": -3.72}, "those_edges_as_the_layer_of_defects_shifts_them_eV": {"valence": -3.63, "conduction": 0.95}, "peaks_that_it_adds_in_that_gap": [{"eV": -3.4, "state": "filled", "states_on_the_near_atoms": 1.6, "mostly_on": ["N302", "O267"]}, {"eV": -2.91, "state": "filled", "states_on_the_near_atoms": 1.9, "mostly_on": ["N302"]}], "bader_electrons_gained_by_the_electrode": -0.06, "bader_charges": {"N302": -1.69, "Hf154": 2.63, "Hf221": 2.65, "Hf222": 2.68}, "their_changes_from_the_clean_stack": {"Hf154": -0.08, "Hf221": -0.08, "Hf222": -0.05}, "spin_on_the_near_atoms_muB": 0.02, "shift_of_the_oxide's_bands_eV_by_distance_from_that_interface": {"4 Å": -0.02, "7 Å": 0.04, "10 Å": 0.09, "12 Å": 0.09, "15 Å": 0.06}}, "r²SCAN": {"oxide_edges_nearest_the_defect_in_the_clean_stack_eV": {"valence": -3.58}, "those_edges_as_the_layer_of_defects_shifts_them_eV": {"valence": -3.48, "conduction": 0.96}, "peaks_that_it_adds_in_that_gap": [{"eV": -3.24, "state": "filled", "states_on_the_near_atoms": 1.6, "mostly_on": ["N302", "O267"]}, {"eV": -2.79, "state": "filled", "states_on_the_near_atoms": 1.8, "mostly_on": ["N302"]}], "bader_electrons_gained_by_the_electrode": -0.07, "bader_charges": {"N302": -1.64, "Hf154": 2.58, "Hf221": 2.6, "Hf222": 2.63}, "their_changes_from_the_clean_stack": {"Hf154": -0.08, "Hf221": -0.08, "Hf222": -0.06}, "spin_on_the_near_atoms_muB": 0.01, "shift_of_the_oxide's_bands_eV_by_distance_from_that_interface": {"4 Å": 0.0, "7 Å": 0.06, "10 Å": 0.1, "12 Å": 0.09, "15 Å": 0.06}}}, "run_times": ["search of the defect's forms with the learned potential PET-MAD (301 atoms): 355 s on 16 vCPUs (AMD EPYC).", "relaxation with r²SCAN, 5 runs (301 atoms): 140 to 3,308 s each on 32 vCPUs (AMD EPYC, AMD EPYC 9755, Intel Xeon).", "single point with r²SCAN, 3 runs (301 atoms): 437 to 3,386 s each on 32 vCPUs (AMD EPYC, AMD EPYC 9755).", "relaxations with a learned potential, and not DFT (301 atoms): 17 s on one shared H100.", "single point with r²SCAN (301 atoms): 1,399 s on 60 vCPUs (Intel Xeon).", "single point with HSE06, 2 runs (301 atoms): 286 to 314 s each on one H200.", "relaxation with HSE06, 2 runs (301 atoms): 71 to 120 s each on one H100.", "single point with HSE06 (301 atoms): 342 s on one H100.", "single point with LAK, 2 runs (301 atoms): 1,322 to 3,886 s each on 32 vCPUs (AMD EPYC, AMD EPYC 9755)."]}